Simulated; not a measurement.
{"formula": "Na2BaAl4Si4O16", "space_group": "Iba2", "property": "band gap", "method": {"name": "HSE06, without phonons or spin–orbit coupling, but for the values that name the coupling", "program": "dft"}, "values": {"band_gap_eV": 6.65, "gap_type": "direct", "valence_top_at": "Γ", "conduction_bottom_at": "Γ", "least_direct_gap_eV": 6.65, "band_gap_with_spin_orbit_eV": 6.65}, "structure": {"cell": {"a": 8.529, "b": 9.984, "c": 16.782}, "sites": [["Na", "8c", 0.0384, 0.1749, 0], ["Ba", "4a", 0, 0, 0.2502], ["Al", "8c", 0.0707, 0.3132, 0.3415], ["Al", "8c", 0.2223, 0.446, 0.0932], ["Si", "8c", 0.0775, 0.3062, 0.6582], ["Si", "8c", 0.2349, 0.4414, 0.9073], ["O", "8c", 0.0037, 0.2907, 0.7464], ["O", "8c", 0.0511, 0.3535, 0.0929], ["O", "8c", 0.0753, 0.3555, 0.9098], ["O", "8c", 0.122, 0.1513, 0.3737], ["O", "8c", 0.1269, 0.1552, 0.6309], ["O", "8c", 0.2137, 0.0116, 0.4968], ["O", "8c", 0.2229, 0.4119, 0.655], ["O", "8c", 0.2241, 0.4294, 0.3484]], "relaxed_in": "r²SCAN", "starting_structure": "a measured one from the Crystallography Open Database"}, "ground_state": {"method": "r²SCAN", "program": "dft", "energy_above_hull_meV_per_atom": 0, "band_gap_eV": 5.52, "magnetic_order": "none"}, "notes_on_the_results": {"notes": ["Spin–orbit coupling doesn't change the gap in r²SCAN on this structure, and so is taken not to change HSE06's."], "on_the_method": {"known_error": "In our tests on 19 crystals other than halides to which it gave over 6 eV, HSE06 missed the measured gap, mostly an edge of absorption, by 0.65 eV on average, and was usually too narrow."}}, "run_times": {"this_property": ["HSE06 single point with band energies (54 atoms, 12 k-points, bands at 3 k-points): 55 s on 32 vCPUs (AMD EPYC).", "r²SCAN+SOC single point with band energies (54 atoms, 16 k-points, with a search for the band edges over many further k-points): 3.6 min on 16 vCPUs (AMD EPYC).", "Together these used 88 vCPU-minutes.", "Of these, the runs added for a study of the band edges with spin–orbit coupling (methods run: r²SCAN+SOC) used 58 vCPU-minutes.", "A calculation may also rest on runs that weren't added for it."]}}